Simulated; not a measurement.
{"title": "Cl* → Cl(g), at a surface Al atom on otherwise H-covered AlN(0001)", "sort": "desorption of a radical", "process": "epitaxy on AlN from the vapour, or its doping, pretreatment or contamination", "equation": "Cl* → Cl(g)", "surface": "H-covered AlN(0001): the face that ends in Al. Three top atoms in four bear H, except at the reacting site. The site is two neighbouring top atoms (Al and Al), of which the first bears Cl and the second H. The step takes place at the first of those two atoms. In the equation, * marks a group on the surface.", "series": [{"series": "desorption of a radical, as the reaction changes (crystal: AlN; face: (0001); cover of the other sites: H; other atom's group: H; at a surface Al atom, with one top atom in four uncovered)", "what_changes": "the reaction", "here": "Cl* → Cl(g)"}, {"series": "desorption of a radical, as the crystal changes (reaction: Cl* → Cl(g); face: (0001); cover of the other sites: H; other atom's group: H)", "what_changes": "the crystal", "here": "AlN, at a surface Al atom, with one top atom in four uncovered"}, {"series": "desorption of a radical, as the face changes (reaction: Cl* → Cl(g); crystal: AlN; cover of the other sites: H; other atom's group: H)", "what_changes": "the face", "here": "(0001), at a surface Al atom, with one top atom in four uncovered"}], "method": {"slab": "The slab has 8 atomic layers, and was built at the bulk's r²SCAN+rVV10 lattice constants. Its lowest two layers are held, as is the underside's ending of H on three dangling bonds in four and BF₃ on the fourth. The top's reconstruction and cover were chosen, and weren't tested against others. For this record DFT relaxed all but the 45 held atoms of the slab's 126 (Al₄₈B₃N₄₈H₁₇ClF₉), in a periodic cell of 10.75 by 10.75 Å at 120° (1.00 nm²) that is 25 Å high.", "dft": "Plane-wave PAW DFT in our DFT code, with a cutoff of 570 eV (around which the plane waves fade out), a 2×2 mesh of k-points shifted from Γ by 0.5 and 0.5 of a step, Gaussian smearing of 0.02 eV and a dipole correction. Each gas is one molecule in a box, at the same cutoff. Structures were converged on r²SCAN+rVV10's own forces, to 0.03 eV/Å unless a doubt says otherwise, by our optimiser, in which a learned potential only chooses the next point. Each energy is then a single point with a search for lower electronic states, magnetic ones included. The values in HSE06-D3(BJ), rev-vdW-DF2, RPBE and ωB97M-V are such single points on r²SCAN+rVV10's structures, and not those methods' own minima or saddles. RPBE has no dispersion term, so can put a state that dispersion binds, as it does a large adsorbed molecule, far too high.", "search": "Where a state's sites or forms were searched, that was done with the potential PET-MAD (PET-MAD-S 1.6, learned from r²SCAN without spin), with D3(BJ) added. DFT relaxed the lowest few, and its lowest is given, passing over any that were seen to have split or swapped atoms. A lower form may exist."}, "known_errors": ["Too few measurements were found to check this sort of step. Against the measured barrier to methyl's desorption from GaAs(001), whose face and coverage needn't be ours, r²SCAN+rVV10 was 0.37 eV too low (19% of its size). On the same structures the error was 0.26 eV (13%) in HSE06-D3(BJ), 0.36 eV (18%) in rev-vdW-DF2, 0.74 eV (38%) in RPBE.", "On our structures, mostly of non-metals, VASP's single points repeated 133 of r²SCAN+rVV10's barriers to 0.008 eV on average (1% of their mean size), and 159 reaction energies to 0.012 eV (1%). A finer k-mesh moved such values by under 0.01 eV on average (under 1%), and by 0.17 eV at most.", "Energies are electronic ones, extrapolated to no smearing, with no zero-point, thermal or entropy terms and no spin–orbit coupling. They hold for this slab and coverage, and the slab's size wasn't varied for this case."], "values": [{"quantity": "desorption energy", "definition": "The energy that it takes to break the Al–Cl bond and carry the radical to the gas, with the surface relaxed before and after. No path between the two was calculated.", "eV": {"r²SCAN+rVV10": 5.29, "HSE06-D3(BJ)": 5.37, "rev-vdW-DF2": 5.16, "RPBE": 4.7, "ωB97M-V": 5.56}, "agreement": "The slab's 4 methods with dispersion agree on the sign, and span 0.40 eV, or 8% of r²SCAN+rVV10's value. RPBE, without dispersion, has the same sign as r²SCAN+rVV10."}], "states": {"about": "All of these are r²SCAN+rVV10's, unless a key names another method. An atom's number is its place in the cell, and a bonded neighbour is any atom within about 1.3 times the sum of the covalent radii, which at a saddle can be a mere contact. Atoms' moments are Hirshfeld's. A slab's gap and edges are those of the whole thin slab at its k-points, surface states and underside included, so they aren't the material's own. Those points omit Γ, so they can overstate even the slab's gap, and serve only to compare states. The dipole is the whole cell's, and is positive where its positive end is on top.", "each": [{"state": "the surface before", "formula": "Al₄₈B₃N₄₈H₁₇ClF₉", "forms_relaxed_by_dft": 2, "bonded_neighbours_Å": {"Al6": "N17 1.89, N16 1.91, N20 1.91, Cl126 2.11", "Cl126": "Al6 2.11"}, "bader_charges_e": {"Al6": 2.49, "Cl126": -0.83}, "gap_eV": {"r²SCAN+rVV10": 3.92, "HSE06-D3(BJ)": 4.7}, "band_edges_from_the_vacuum_eV": {"r²SCAN+rVV10": {"highest_filled": -8.13, "lowest_empty": -4.21}, "HSE06-D3(BJ)": {"highest_filled": -8.64, "lowest_empty": -3.94}}, "dipole_e_Å": -0.41, "positions_Å": "Al6 3.57 3.10 16.12; N16 4.49 1.56 15.47; N17 1.79 3.10 15.48; N20 4.49 4.64 15.47; Cl126 3.59 3.11 18.23"}, {"state": "the surface after", "formula": "Al₄₈B₃N₄₈H₁₇F₉", "forms_relaxed_by_dft": 2, "bonded_neighbours_Å": {"Al6": "N17 1.91, N20 1.94, N16 1.94"}, "bader_charges_e": {"Al6": 1.82}, "moments_muB": {"cell": 1.0, "Al6": 0.56}, "gap_eV": {"r²SCAN+rVV10": 1.41, "HSE06-D3(BJ)": 1.84}, "band_edges_from_the_vacuum_eV": {"r²SCAN+rVV10": {"highest_filled": -5.49, "lowest_empty": -4.09}, "HSE06-D3(BJ)": {"highest_filled": -5.68, "lowest_empty": -3.84}}, "dipole_e_Å": -0.28, "positions_Å": "Al6 3.56 3.10 16.18; N16 4.49 1.56 15.46; N17 1.79 3.10 15.46; N20 4.49 4.65 15.46"}, {"state": "Cl in the gas", "formula": "Cl", "bonded_neighbours_Å": {"Cl1": "none"}, "bader_charges_e": {"Cl1": 0.0}, "moments_muB": {"molecule": 1.0, "Cl1": 1.0}}]}, "run_times": ["relaxations with the learned potential PET-MAD and D3(BJ), 2 runs (125 to 126 atoms): 39 s each on 8 vCPUs (AMD EPYC).", "r²SCAN+rVV10 relaxation in our DFT code, with the learned potential PET-MAD choosing the steps, 4 runs (125 to 126 atoms): 147 to 651 s each on 16 vCPUs (AMD EPYC 9755, Intel Xeon).", "r²SCAN+rVV10 single point in our DFT code, with a search for lower electronic states, 4 runs (125 to 126 atoms): 87 to 233 s each on 16 vCPUs (AMD EPYC, AMD EPYC 9755, Intel Xeon).", "rev-vdW-DF2 single point in our DFT code, with a search for lower electronic states, 2 runs (125 to 126 atoms): 85 to 175 s each on 16 vCPUs (AMD EPYC, Intel Xeon).", "RPBE single point in our DFT code, with a search for lower electronic states, 2 runs (125 to 126 atoms): 52 to 191 s each on 16 vCPUs (AMD EPYC, Intel Xeon).", "HSE06-D3(BJ) single point in our DFT code, with a search for lower electronic states, 2 runs (125 to 126 atoms): 397 to 744 s each on 16 vCPUs (AMD EPYC, Intel Xeon Platinum 8488C).", "ωB97M-V single point in our DFT code, with a search for lower electronic states, 2 runs (125 to 126 atoms): 2,021 to 3,400 s each on 16 vCPUs (AMD EPYC 9755, Intel Xeon).", "r²SCAN+rVV10 relaxation of a molecule in our DFT code, with the learned potential PET-MAD choosing the steps (1 atoms): 111 s on 8 vCPUs (AMD EPYC).", "r²SCAN+rVV10 single point of a molecule in our DFT code, with a search for lower electronic states (1 atoms): 141 s on 8 vCPUs (AMD EPYC).", "rev-vdW-DF2 single point of a molecule in our DFT code, with a search for lower electronic states (1 atoms): 153 s on 8 vCPUs (AMD EPYC).", "RPBE single point of a molecule in our DFT code, with a search for lower electronic states (1 atoms): 48 s on 8 vCPUs (AMD EPYC).", "HSE06-D3(BJ) single point of a molecule in our DFT code, with a search for lower electronic states (1 atoms): 50 s on 8 vCPUs (AMD EPYC).", "ωB97M-V single point of a molecule in our DFT code, with a search for lower electronic states (1 atoms): 233 s on 8 vCPUs (AMD EPYC)."]}